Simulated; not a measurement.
{"formula": "Hf7TiO16", "space_group": "P1", "property": "point defect", "of": {"defect": "F on O's site", "site": ["O", "1a", 0.3516, 0.706, 0.3921]}, "method": {"name": "HSE06 supercell at one k-point, with the atoms held where r²SCAN left them after a search in PBEsol, and corrected for its size", "program": "VASP 6.6.1, with our DFT code for the band gap and the permittivities, and pydefect 0.10.1 for the correction", "known_error": "Twenty donors' levels were 0.13 eV from measured ones on average, but the eight deeper than 0.1 eV were 0.3 off and the worst 1.2."}, "notes": ["Only the nearest neighbours are listed, so longer bonds may be left out.", "In such a compound of Ti, HSE06's gap may be too wide as well as too narrow, and the levels' depths err with it.", "The remaining notes are on the crystal's structure and ground state.", "In a wide-gap oxide of Ti, V, Nb, Ta, Mo or W, the gap in r²SCAN is typically 0 to 15% below the measured edge of absorption, by our tests."], "caution": "Some of these results are doubtful; see the notes after them.", "values": {"host_band_gap_eV": 4.75, "stable_charges": [1, 0], "further_charges_may_be_stable": true, "transition_levels": [{"charges": "+1/0", "above_valence_band_eV": 3.51, "below_conduction_band_eV": 1.24}]}, "structure": {"cell": {"a": 7.06, "b": 7.124, "c": 7.235, "alpha": 118.87, "beta": 119.17, "gamma": 90.49}, "sites": [["Hf", "1a", 0, 0, 0], ["Hf", "1a", 0.0075, 0.5163, 0.0634], ["Hf", "1a", 0.0269, 0.5351, 0.5632], ["Hf", "1a", 0.4781, 0.4805, 0.4979], ["Hf", "1a", 0.4913, 0.5043, 0.9958], ["Hf", "1a", 0.5164, 0.0303, 0.5565], ["Hf", "1a", 0.9709, 0.9864, 0.4948], ["Ti", "1a", 0.5167, 0.0335, 0.071], ["O", "1a", 0.0901, 0.3517, 0.2545], ["O", "1a", 0.1578, 0.5201, 0.8902], ["O", "1a", 0.1704, 0.915, 0.8098], ["O", "1a", 0.2937, 0.1664, 0.6597], ["O", "1a", 0.3516, 0.706, 0.3921], ["O", "1a", 0.3646, 0.1249, 0.3001], ["O", "1a", 0.3793, 0.6273, 0.7487], ["O", "1a", 0.4819, 0.3355, 0.1593], ["O", "1a", 0.5891, 0.8594, 0.2433], ["O", "1a", 0.6491, 0.0246, 0.9026], ["O", "1a", 0.6568, 0.4096, 0.7998], ["O", "1a", 0.8001, 0.6686, 0.6678], ["O", "1a", 0.8363, 0.2129, 0.3938], ["O", "1a", 0.8638, 0.6293, 0.3029], ["O", "1a", 0.8755, 0.1294, 0.7555], ["O", "1a", 0.9851, 0.8443, 0.1669]], "relaxed_in": "r²SCAN", "starting_structure": "an ordered model of a disordered alloy, made by putting other elements into a structure from the Materials Project or the Crystallography Open Database and relaxing it with the learned potential PET-OMat"}, "ground_state": {"method": "r²SCAN", "program": "our DFT code", "energy_above_hull_meV_per_atom": 38, "magnetic_order": "none"}, "notes_on_the_results": {"notes": ["Charges from +1 to −1 were calculated, in a supercell of 96 atoms whose images lie 10.1 Å apart. There, at one mean-value k-point, away from Γ, VASP relaxed ten defect structures with PBEsol, and then, with r²SCAN, the best at each charge that the defect held. A relaxation stops, often at its first step in the second functional, once it is predicted to gain under 4 meV more in the first or 8 meV in the second, and that gain is counted. One that runs out of steps may have up to 50 meV left. The size correction (after Kumagai and Oba) uses a static permittivity of 22 to 30 by axis. Of three sites it is on the one that is lowest at a charge of +1, by 0.20 and 0.39 eV in PBEsol. Its other charges were started only there, and on another site its levels may differ. Of the 16 sites that O has, only three were calculated.", "VASP then ran HSE06 on two of the defect's structures and on the perfect cell, with the atoms held. Those are the states that were stable in r²SCAN or might become so, and the hybrid hasn't tested any other charge. The valence-band top is the perfect cell's highest level, moved by r²SCAN's step from its k-point to the true top, and the gap of 4.7 eV is HSE06's by our DFT code. These values leave out spin–orbit coupling, which hardly changes the ground state's gap.", "As the Fermi level rises through the gap, the defect's charge goes from +1 to 0. (+1/0) lies 3.51 eV above the valence-band top and 1.24 eV below the conduction-band bottom. No negative state was found to be stable in the gap (but no starting structure put a second electron into the first one's distortion).", "Counting from the valence-band top, the study from r²SCAN's energies, in the same gap, has (+1/0) at 3.72 eV. That study's energy at a charge of 0 isn't plain r²SCAN's, whose self-interaction tends to spread a carrier. The trapped electron's energy is taken from its orbital, as calculated in the same structure without that carrier.", "At a charge of +1, it has 3 Hf at 2.12 to 2.31 Å and 1 O at 2.49 Å, where O had 3 Hf at 2.01 to 2.14 Å and 1 O at 2.54 Å. At a charge of 0, with one unpaired electron and 96% of the atoms' spin on one Ti, it has 3 Hf at 2.13 to 2.29 Å and 1 O at 2.48 Å, where O had 3 Hf at 2.01 to 2.14 Å and 1 O at 2.54 Å.", "At a charge of 0, HSE06 leaves a force of 0.7 eV/Å, net of any in the perfect cell, on an atom, so that state might gain up to some tenths of an eV by relaxing. With self-interaction taken out, the study in r²SCAN traps an electron 1.03 eV from the conduction-band bottom, at a charge of 0. Methods can differ by half an eV or more on such a carrier, even on one structure.", "At a charge of −1 the extra electrons spread widely from each of the search's usual starting structures that settled in PBEsol, whose conduction band lies too low. A DX centre isn't ruled out."]}, "run_times": {"this_property": ["Our DFT code, r²SCAN single point (24 atoms, 48 k-points): 14 s on 16 vCPUs (AMD EPYC).", "Our DFT code, HSE06 single point with band energies (24 atoms, 3×3×3 k-mesh, bands at 2 k-points): 3.2 min on 16 vCPUs (AMD EPYC).", "Our DFT code, r²SCAN single point with band energies (24 atoms, 4×4×4 k-mesh, bands at 4 k-points): 16 s on 16 vCPUs (AMD EPYC).", "Our DFT code, r²SCAN DFPT Γ-point phonons, permittivity and Born charges with their ground state (24 atoms, 48 k-points, further k-points of its own for the field's response): 3.3 min on 16 vCPUs (AMD EPYC).", "pydefect, finite-size charge corrections, 15 runs: 2 to 4 s each on 4 vCPUs, summing to 38 s.", "Its runs, timed or not, include those on the perfect crystal, and the semilocal search for the defect's structures."]}}